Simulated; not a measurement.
{"formula": "C9H4MnN2O4", "space_group": "P2_1/c", "property": "Bader charges", "method": {"name": "r²SCAN+rVV10, with Bader's analysis of the density", "program": "our DFT code", "known_error": "In our tests on over 100 crystals, our DFT code's and VASP's mean charges of an element differed by 0.01 e in the median, and by about 0.3 e at most, in perchlorates, where our DFT code's match a calculation with all the electrons."}, "notes": ["Sites are numbered by element in the order of the structure's list, and are given only where an element's atoms differ by 0.05 e or more.", "A Bader charge is not an oxidation state: in a salt it's usually smaller, and in an alloy it also counts how the atoms share the space.", "Our own script averages the atoms' charges, and gives any maximum of the density on a bond between two like atoms of a non-metal or metalloid to those atoms.", "The remaining notes are on the crystal's structure and ground state.", "Without a U, the gap in r²SCAN+rVV10 of a compound with moments on an open d shell can be several times too narrow.", "r²SCAN+rVV10 can choose the wrong magnetic order, or give one to a crystal that really has none."], "structure": {"cell": {"a": 10.19, "b": 5.897, "c": 15.686, "beta": 122.75}, "sites": [["Mn", "4e", 0.0777, 0.2149, 0.3335], ["C", "4e", 0.142, 0.6034, 0.4787], ["C", "4e", 0.1853, 0.0726, 0.7017], ["C", "4e", 0.2506, 0.6381, 0.8086], ["C", "4e", 0.3463, 0.015, 0.7879], ["C", "4e", 0.3582, 0.0822, 0.0458], ["C", "4e", 0.3756, 0.689, 0.3431], ["C", "4e", 0.3882, 0.6183, 0.6026], ["C", "4e", 0.4649, 0.1696, 0.8135], ["C", "4e", 0.4765, 0.2386, 0.0735], ["O", "4e", 0.0763, 0.4165, 0.2212], ["O", "4e", 0.1386, 0.6347, 0.7162], ["O", "4e", 0.1607, 0.1098, 0.6168], ["O", "4e", 0.263, 0.4969, 0.8732], ["N", "4e", 0.2019, 0.0856, 0.9679], ["N", "4e", 0.2483, 0.7307, 0.5572], ["H", "4e", 0.0216, 0.6556, 0.4312], ["H", "4e", 0.2249, 0.6176, 0.0791], ["H", "4e", 0.4421, 0.1756, 0.2703], ["H", "4e", 0.4539, 0.1038, 0.5327]], "relaxed_in": "r²SCAN+rVV10", "starting_structure": "a measured one from the Crystallography Open Database"}, "values": {"mean_charges_e": {"Mn": 1.56, "C": 0.59, "O": -1.29, "N": -1.35, "H": 0.24}, "charges_of_unlike_sites_e": {"C1": 1.1, "C2": 1.71, "C3": 1.68, "C4": -0.03, "C5": 0.43, "C6": -0.01, "C7": 0.42, "C8": 0.02, "C9": 0.0, "O1": -1.32, "O2": -1.3, "O3": -1.25, "O4": -1.28, "H1": 0.2, "H2": 0.55, "H3": 0.09, "H4": 0.13}, "mean_basin_volumes_Å3": {"Mn": 11.8, "C": 8.5, "O": 15.6, "N": 14.6, "H": 4.5}}, "ground_state": {"method": "r²SCAN+rVV10", "program": "our DFT code", "energy_above_hull_meV_per_atom": 172, "magnetic_order": "antiferromagnetic"}, "run_times": {"this_property": ["Our DFT code, r²SCAN+rVV10 single point with Bader charges (80 atoms, 60 k-points, spin-polarised): 4.7 min on 16 vCPUs (Intel Xeon)."]}}